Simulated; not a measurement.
{"formula": "FeCuSb", "space_group": "P4/nmm", "property": "shifts of the vibrations at Γ with pressure", "method": {"name": "harmonic modes at Γ, from force constants by displacements in r²SCAN, in cells with 2% less and more volume, with the shape and atoms relaxed, in the same magnetic order", "program": "The DFT code, with our own scripts for the modes and their slopes", "known_error": "In our only test on a metal, Sb, the slope was nearly twice the measured one, while in 14 insulators without moments, half of 62 measured slopes, all under 10 cm⁻¹ per GPa, were met within 0.4."}, "notes": ["A Grüneisen parameter is −d ln ν/d ln V, and a slope is that times the frequency over the bulk modulus, both at zero pressure and 0 K.", "In our tests, two codes' Grüneisen parameters differed by up to 0.15 for lines above 170 cm⁻¹, and mostly by up to 0.4 for those from 90 to 150, and none under 90 was compared. For a line near 90 cm⁻¹ that pressure softens fast, they were −5.9 and −4.4.", "In our tests on 20 non-magnetic metals in r²SCAN, 1.5 times the k-points along each axis changed the highest line's Grüneisen parameter by 3% or less in 18, and by 10 and 14% in the other two.", "The k-points can move a metal's low modes far: in our tests a denser mesh raised one by half in one metal, and made a large imaginary one real in another.", "The values leave out spin–orbit coupling.", "The remaining notes are on the crystal's structure and ground state.", "r²SCAN puts the magnetic metals Cr, Fe and Co too low in energy beside many of their compounds, so one that has been made can seem unstable, most of all where that element is among its competing phases.", "In square sheets of Fe in tetrahedra, r²SCAN gives moments that are too large, and often a gap. Real crystals with such sheets are mostly metals, with smaller moments or, as in FeSe and LiFeAs, no magnetic order.", "r²SCAN can give a metal moments that are too large, or that the real one lacks, and can choose the wrong order."], "caution": "Some of these results are doubtful; see the notes after them.", "values": {"highest_mode_slope_cm-1_per_GPa": 3.5, "highest_mode_gruneisen_parameter": 1.52, "least_gruneisen_parameter_of_modes_from_50_cm-1": 1.4, "modes": [{"frequency_cm-1": 83, "symmetry": "Eg", "allowed_in": "Raman", "gruneisen_parameter": 1.6, "slope_cm-1_per_GPa": 1.2, "kinetic_energy_and_motion": "Sb 61%, Cu 39%"}, {"frequency_cm-1": 127, "symmetry": "A1g", "allowed_in": "Raman", "gruneisen_parameter": 1.4, "slope_cm-1_per_GPa": 1.7, "kinetic_energy_and_motion": "Cu 55%, Sb 45%"}, {"frequency_cm-1": 136, "symmetry": "Eg", "allowed_in": "Raman", "gruneisen_parameter": 2.8, "slope_cm-1_per_GPa": 3.5, "kinetic_energy_and_motion": "Cu 41%, Fe 34%, Sb 25%; stretches Cu–Sb"}, {"frequency_cm-1": 153, "symmetry": "Eu", "allowed_in": "infrared", "gruneisen_parameter": 2.2, "slope_cm-1_per_GPa": 3.2, "kinetic_energy_and_motion": "Cu 59%, Fe 40%; stretches Cu–Sb"}, {"frequency_cm-1": 156, "symmetry": "Eu", "allowed_in": "infrared", "gruneisen_parameter": 1.8, "slope_cm-1_per_GPa": 2.7, "kinetic_energy_and_motion": "Sb 48%, Fe 37%; stretches Cu–Sb and Fe–Sb"}, {"frequency_cm-1": 157, "symmetry": "A2u", "allowed_in": "infrared", "gruneisen_parameter": 3.3, "slope_cm-1_per_GPa": 4.8, "kinetic_energy_and_motion": "Cu 69%, Sb 31%; stretches Cu–Sb"}, {"frequency_cm-1": 172, "symmetry": "A1g", "allowed_in": "Raman", "gruneisen_parameter": 2.92, "slope_cm-1_per_GPa": 4.7, "kinetic_energy_and_motion": "Sb 55%, Cu 45%; stretches Cu–Sb"}, {"frequency_cm-1": 206, "symmetry": "Eg", "allowed_in": "Raman", "gruneisen_parameter": 2.49, "slope_cm-1_per_GPa": 4.8, "kinetic_energy_and_motion": "Fe 66%, Cu 20%; stretches Fe–Sb and Cu–Sb"}, {"frequency_cm-1": 230, "symmetry": "B1g", "allowed_in": "Raman", "gruneisen_parameter": 1.49, "slope_cm-1_per_GPa": 3.2, "kinetic_energy_and_motion": "Fe 100%; stretches Fe–Sb"}, {"frequency_cm-1": 243, "symmetry": "A2u", "allowed_in": "infrared", "gruneisen_parameter": 1.52, "slope_cm-1_per_GPa": 3.5, "kinetic_energy_and_motion": "Fe 76%, Sb 18%; stretches Fe–Sb"}], "bulk_modulus_GPa": 106, "percent_change_of_axes_for_1_percent_of_volume": {"a": 0.33, "c": 0.34}}, "structure": {"origin_choice": 2, "cell": {"a": 3.874, "c": 6.372}, "sites": [["Fe", "2a", 0.75, 0.25, 0], ["Cu", "2c", 0.25, 0.25, 0.2771], ["Sb", "2c", 0.25, 0.25, 0.6965]], "relaxed_in": "r²SCAN", "starting_structure": "a calculated one from the Materials Cloud three-dimensional crystals database, as copied in the data set Massive Atomic Diversity"}, "ground_state": {"method": "r²SCAN", "program": "dft", "energy_above_hull_meV_per_atom": 45, "magnetic_order": "ferromagnetic"}, "notes_on_the_results": {"notes": ["If it's really a metal, free electrons largely hide the infrared lines.", "A separate calculation of its harmonic spectrum, by frozen waves, found no imaginary mode at its own wavevectors."]}, "run_times": {"this_property": ["r²SCAN relaxation in a fixed cell, 5 runs (6 atoms, 968 k-points, spin-polarised): from 10 s (1 step) to 23 s (3 steps) on 16 vCPUs, summing to 78 s.", "r²SCAN finite-difference Γ-point phonons with their ground state, 3 runs (6 atoms, 968 k-points, spin-polarised): 3.5 to 5.0 min each on 16 vCPUs, summing to 12 min.", "Together these used 3.6 vCPU-hours."]}}